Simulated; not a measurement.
{"formula": "Ba5Nb2O10", "space_group": "Cmc2_1", "property": "large polarons", "method": {"name": "r²SCAN, by Fröhlich's model and Feynman's solution of it, from the band masses, the Born charges and the vibrations at Γ", "program": "dft", "known_error": "In our tests on six simple semiconductors and halides, the electrons' coupling lay within 20% of the value that follows from measurements in five (listed by Devreese, arXiv:cond-mat/0004497) and was half of it in CuCl (whose measured phonon we took from memory), and holes, edges of d or f bands and compounds of Pb, Bi or Po weren't tested."}, "notes": ["The remaining notes are on the crystal's structure and ground state.", "In a wide-gap oxide of Ti, V, Nb, Ta, Mo or W, the gap in r²SCAN is typically 0 to 15% below the measured edge of absorption, by our tests."], "caution": "Some of these results are doubtful; see the notes after them.", "structure": {"cell": {"a": 6.045, "b": 10.602, "c": 18.196}, "sites": [["Ba", "4a", 0, -0.0048, 0], ["Ba", "4a", 0, 0.0039, 0.2698], ["Ba", "4a", 0, 0.3111, 0.6572], ["Ba", "4a", 0, 0.3244, 0.8837], ["Ba", "4a", 0, 0.3476, 0.1123], ["Nb", "4a", 0, 0.3408, 0.4664], ["Nb", "4a", 0, 0.3357, 0.3053], ["O", "4a", 0, 0.071, 0.6358], ["O", "4a", 0, 0.1931, 0.397], ["O", "4a", 0, 0.477, 0.2432], ["O", "4a", 0, 0.5127, 0.503], ["O", "8b", 0.2218, 0.4071, 0.3807], ["O", "8b", 0.2289, 0.2373, 0.2602], ["O", "8b", 0.2398, 0.2848, 0.5247]], "relaxed_in": "r²SCAN", "starting_structure": "a calculated one from the Materials Project"}, "values": {"electron_frohlich_coupling": null, "electron_polaron_binding_meV": null, "electron_polaron_mass_m_e": null, "hole_frohlich_coupling": null, "hole_polaron_binding_meV": null, "hole_polaron_mass_m_e": null, "mean_longitudinal_polar_phonon_meV": null}, "ground_state": {"method": "r²SCAN", "program": "dft", "energy_above_hull_meV_per_atom": 17, "magnetic_order": "none"}, "notes_on_the_results": {"notes": ["A vibration at Γ is imaginary, at 77i cm⁻¹, so the crystal would distort. That vibration's kinetic energy is 61% O and 38% Ba. The model can't be solved with that vibration. ε∞, which doesn't depend on the vibrations, is 4.06."]}, "run_times": {"this_property": ["r²SCAN DFPT Γ-point phonons, permittivity and Born charges with their ground state (34 atoms, 24 k-points, further k-points of its own for the field's response): 42 min on 4 vCPUs (AMD EPYC 7R13).", "r²SCAN single point with band energies, 5 runs (34 atoms, 24 k-points): from 7 s (bands at 6 k-points) to 36 s (bands at 99 k-points) on 16 vCPUs, summing to 94 s.", "r²SCAN single point with band energies (34 atoms, 24 k-points, bands at 1 k-point): 71 s on 4 vCPUs (Intel Xeon).", "Together these used 3.3 vCPU-hours."]}}